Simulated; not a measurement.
{"formula": "Ba2LaYS4", "space_group": "P2/m", "property": "electric field gradients and quadrupole couplings", "method": {"name": "r²SCAN+rVV10", "program": "dft", "known_error": "In our tests on 74 crystals, 83 quadrupole couplings of various elements lay typically 10% from the measured ones, and within 25% four times in five, though small ones can be far off."}, "notes": ["The gradients are for atoms at rest. Vzz is the tensor's principal value of largest size. A coupling is the size of eQVzz/h, for the isotope's tabulated quadrupole moment Q (Stone, IAEA, INDC(NDS)-0833, 2021). A site's number counts its element's sites in the structure's order."], "structure": {"cell": {"a": 7.261, "b": 4.179, "c": 7.508, "beta": 108.65}, "sites": [["Ba", "1a", 0, 0, 0], ["Ba", "1e", 0.5, 0.5, 0], ["La", "1f", 0, 0.5, 0.5], ["Y", "1g", 0.5, 0, 0.5], ["S", "2m", 0.2512, 0, 0.7204], ["S", "2n", 0.2718, 0.5, 0.285]], "relaxed_in": "r²SCAN+rVV10", "starting_structure": "a calculated one from the Alexandria database"}, "values": {"sites": {"Ba1": {"Vzz_1e21_V_per_m2": -5.67, "asymmetry": 0.27, "isotope": "137Ba", "quadrupole_coupling_size_MHz": 32.4, "highest_NQR_line_MHz": 16.4}, "Ba2": {"Vzz_1e21_V_per_m2": -7.67, "asymmetry": 0.22, "isotope": "137Ba", "quadrupole_coupling_size_MHz": 43.8, "highest_NQR_line_MHz": 22.1}, "La": {"Vzz_1e21_V_per_m2": 4.41, "asymmetry": 0.44, "Vzz_axis": "at 64° to its shortest bond (to S)", "isotope": "139La", "quadrupole_coupling_size_MHz": 22.0, "highest_NQR_line_MHz": 4.61}, "Y": {"Vzz_1e21_V_per_m2": 1.4, "asymmetry": 0.3}, "S1": {"Vzz_1e21_V_per_m2": 1.76, "asymmetry": 0.12, "isotope": "33S", "quadrupole_coupling_size_MHz": 2.96, "highest_NQR_line_MHz": 1.48}, "S2": {"Vzz_1e21_V_per_m2": -1.8, "asymmetry": 0.49, "isotope": "33S", "quadrupole_coupling_size_MHz": 3.02, "highest_NQR_line_MHz": 1.57}}}, "ground_state": {"method": "r²SCAN+rVV10", "program": "dft", "energy_above_hull_meV_per_atom": 29, "magnetic_order": "none"}, "notes_on_the_results": {"notes": ["At Ba1, Ba2, Y, S1 and S2, a coarser mesh of k-points may change the gradient by up to a quarter, or by 0.04 × 10²¹ V/m² where it is small."]}, "run_times": {"this_property": ["r²SCAN+rVV10 single point with electric field gradients, 2 runs (8 atoms): 17 s (896 k-points) and 22 s (1,760 k-points) on 16 vCPUs (AMD EPYC)."]}}